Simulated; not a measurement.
{"step": "SiH3N(CH3)2* → N(CH3)2* + SiH3*", "covered_by": "PF3*, 3 in the cell, or 2.9 a nm²", "face": "δ-Ni₂Si(100)", "about": "Part of a network of reactions for the thermal atomic layer deposition of Ni2Si on itself. The slab was cut from the crystal at rev-vdW-DF2's lattice (a = 5.016, b = 3.715, c = 7.040 Å), and is 6.9 Å thick, with its lowest 44% of atoms held and Ni outermost. In rev-vdW-DF2 it had the lowest surface energy, by only 1 to 3%, of 57 endings of 9 low-index faces that aren't polar, each in its smallest cell, at chemical potentials midway between those of the film's equilibria with its two neighbouring solids. In rev-vdW-DF2's tests of this slab with Cl, CO and an adatom, a finer k-mesh than the energies' moved an energy of adsorption by up to 0.007 eV (0.5%), a wider cell (where the site was the same) by 0.009 eV (0.7%), and more held layers by 0.07 eV (5.0%), where the percentages are of those energies' mean size. The film is taken to be this form of the crystal, though it may grow in another, or be amorphous.", "method": "Plane-wave PAW DFT in our DFT code. rev-vdW-DF2 made the structures and vibrations, from starts that learned potentials proposed, and r²SCAN+rVV10, optB88-vdW and RPBE are single points on those structures. optB88-vdW is close kin to rev-vdW-DF2, so their agreement shows little. RPBE has no dispersion, so it binds large fragments too weakly, to the slab and to each other. A star marks what is adsorbed. Energies are electronic, with no zero-point energy unless they say so. PET-MAD ran with D3 dispersion. The slab is Ni48Si24, with its lowest 32 atoms held, in a cell of 1.05 nm² by 22.5 Å, with a dipole correction. Its k-mesh is 2×2 shifted for structures and 3×3 for energies, which are extrapolated from a Gaussian smearing of 0.2 eV. Each energy had a search for lower electronic states. rev-vdW-DF2's also tested for a magnet, and the other methods have spin only where it found one. In a bond or a structure the slab's atoms are marked (s) and the layer's (l), and z is from the slab's highest atom under the layer alone. Atoms count as bonded within 1.22 times the sum of their covalent radii plus 0.1 Å, and hollows of different stacking aren't told apart. Wavenumbers are with the slab held still, so by the reduced mass the stretch of a bond to one of its atoms is too low, by up to about half where that atom is much the lighter. The layer is held still too, so the stretch of a heavy atom's bond to one of its light atoms can be several times too low. The layer's copies are spectators, and whatever the equation names is added to them. Every structure has that same count, which stay whole on the slab but are arranged anew, and its energy is taken against the layer alone, as its own search arranged it, which needn't be the lowest way. What is added can squeeze the spectators into the rest of a small cell, which can cost more than on a wide face at this coverage. Only a metal atom that is added, bare or in a complex, may bond to spectators, and not if one of its ligands is their like. Any other bond to one counts as another species, and so as another step. Whether such a layer would form, or last at a process's temperature, isn't tested here. Each reactant and product is at its lowest found, in a cell of its own with the whole layer. But SiH3N(CH3)2* was sought by landing the free molecule, so a lower form may lie behind a barrier. A path may pass through such a form, and the values still count from the given one.", "the_layer_alone_in_rev-vdW-DF2": {"copies_by_their_bonds": {"P to 1 Ni": 3}}, "search": "The learned potential PET-MAD began 18 scans and 40 guesses with the bonds half made, tried tops in 112 further arrangements of the spectators, and refined the lowest. DFT tried 3 of its lowest paths, and a lower one may exist. Moves between sites, of the spectators too, are taken to be faster than the step.", "known_errors": ["Against 15 barriers of small molecules on Ru, Rh, Ir and NiAl, derived from measurements (three are those of functionals that match molecular beams, one of them RPBE), the mean absolute error was 0.41 eV (46% of the mean size) in rev-vdW-DF2, 0.50 (55%) in r²SCAN+rVV10, 0.35 (39%) in optB88-vdW and 0.16 (18%) in RPBE. On average rev-vdW-DF2 put the 7 from the gas 0.56 eV (77%) too low, the 5 splittings on the surface 0.29 eV (31%) too low and the 3 recombinations 0.28 eV (22%) too high. In rev-vdW-DF2, 29 differences between them of over 0.2 eV (0.87 on average) were 58% off, and 86% had the right sign. So rev-vdW-DF2 missed our pass mark (0.2 eV and 25%, with differences under 50% off and 85% right in sign). RPBE met it. Trends between faces are barely tested. No measured case had a halogen, a precursor or a large ligand, or was on Mo or a silicide.", "That check is of clean faces. Among spectators only two values were checked, water's binding among O on Ru and CO's barrier to burning among O on Rh (with 0.44 of a layer, against the measured 0.5), and the mean absolute error was 0.18 eV (20% of the mean size) in rev-vdW-DF2, 0.33 (37%) in r²SCAN+rVV10, 0.18 (21%) in optB88-vdW and 0.27 (30%) in RPBE. These are too few for a pass.", "A lower arrangement may exist. A fragment that is no step's reactant has seldom had such a start.", "Of 161 random states and tops on covered faces, a search twice as long from another seed found one lower by over 0.1 eV for 29 (18%), by 1.12 eV at most, and only a higher one for 25. It found one for 1 of the 2 that had none.", "In 14 random cases with no spin in the narrower cells, VASP's r²SCAN+rVV10 gave the saddles' heights over their two ends within 0.008 eV of this program's on average (1.0% of their mean size), and 0.04 eV at worst."], "outcome": "The top is a saddle that was converged on DFT's forces, with a negative curvature along its mode. DFT relaxations from its two sides gave the structures before and after it. Those could stop at 0.05 eV/Å, so either may be a shelf and no true minimum.", "top_above_the_reactants_eV": {"covered": {"rev-vdW-DF2": 0.76, "r²SCAN+rVV10": 0.75, "optB88-vdW": 0.79, "RPBE": 0.94, "range": "0.19 eV, 23% of their mean size (0.04 eV without RPBE)"}, "clean": {"rev-vdW-DF2": 0.89, "r²SCAN+rVV10": 0.93, "optB88-vdW": 0.89, "RPBE": 1.05}}, "top_above_the_free_molecule_eV": {"covered": {"rev-vdW-DF2": -1.22, "r²SCAN+rVV10": -1.44, "optB88-vdW": -1.21, "RPBE": 0.46, "range": "1.90 eV, 176% of their mean size (0.23 eV without RPBE)", "signs": "differ, but only by RPBE's"}, "clean": {"rev-vdW-DF2": -1.37, "r²SCAN+rVV10": -1.62, "optB88-vdW": -1.27, "RPBE": -0.09}}, "rise_of_the_top_from_the_clean_face_eV": {"rev-vdW-DF2": 0.14, "r²SCAN+rVV10": 0.18, "optB88-vdW": 0.05, "RPBE": 0.55, "range": "0.50 eV, 217% of their mean size (0.13 eV without RPBE)", "signs": "agree"}, "entrance": "PET-MAD pressed the molecule through the layer onto the slab and lifted it off in several ways, and DFT relaxed only the highest point of the lowest one or two, with the height of its centre held and springs that keep its bonds from stretching far, which can raise it. A point whose layer then moved by over 0.8 Å is passed over, so the easiest way in may be lower. It lay 4.8 Å from the slab, and at -0.20 eV against the free molecule in rev-vdW-DF2. So no clear barrier over the gas was seen, but the potential may hide one further in. The layer moved by up to 0.6 Å in that relaxation, so a point further in may lie higher.", "rates": {"about": "By transition-state theory, at kT/h over the highest in free energy of the top and the two sides, with no tunnelling, diffusion or count of equivalent paths. Where two fragments meet, a constant is per site, and is to be multiplied by both coverages. The adsorbate's atoms vibrate harmonically on a rigid slab, with imaginary modes and those under 50 cm⁻¹ raised to that, which understates the entropy of what is loosely bound. They leave out the layer's own vibrations and the entropy of its arrangements. The products apart have no energy here, so no rise to them is counted.", "°C": [200, 300, 400], "forward": {"rev-vdW-DF2_zero_point_change_to_the_top_eV": 0.02, "rev-vdW-DF2_prefactor_over_the_top_at_300_°C_per_s": "6.2e+12", "log10_rate_constant_per_s": {"rev-vdW-DF2": [4.5, 6.0, 7.0], "r²SCAN+rVV10": [4.6, 6.1, 7.1], "optB88-vdW": [4.2, 5.7, 6.8], "RPBE": [2.5, 4.3, 5.6], "range": [2.1, 1.8, 1.5], "range_without_RPBE": [0.4, 0.4, 0.3]}}, "from_the_gas": {"about": "Of an ideal gas that is trapped at every collision, and then either leaves or takes this step, on 15 sites a nm². It assumes a free way to where the path begins, which may be a ready hole in the layer, so the real chance may be orders of magnitude lower.", "collisions_per_site_and_s_at_10_Pa": [9300.0, 8500.0, 7800.0], "log10_chance_per_collision_if_the_way_in_is_free": {"rev-vdW-DF2": [0.0, 0.0, 0.0], "r²SCAN+rVV10": [0.0, 0.0, 0.0], "optB88-vdW": [0.0, 0.0, 0.0], "RPBE": [-11.9, -10.9, -10.1], "range": [11.9, 10.9, 10.1], "range_without_RPBE": [0.0, 0.0, 0.0]}}}, "in_rev-vdW-DF2": {"apart": {"SiH3N(CH3)2*": "N to 1 Ni; Si to 2 Ni and 1 Si; H to 1 Ni (×2)", "SiH3*": "Si to 3 Ni and 1 Si; H to 1 Ni (×2)"}, "along_the_path": {"before": {"eV_against_the_top_on_the_structures_mesh": -0.67, "parting_N5–Si10_Å": 1.83, "bonded": "N to 1 Ni; Si to 2 Ni; H to 1 Ni"}, "top": {"eV_against_the_top_on_the_structures_mesh": 0.0, "parting_N5–Si10_Å": 2.16, "bonded": "N to 1 Ni and 1 Si; Si to 2 Ni; H to 1 Ni"}, "after": {"eV_against_the_top_on_the_structures_mesh": -0.33, "parting_N5–Si10_Å": 3.0, "bonded": "N to 1 Ni and 1 Si; Si to 2 Ni; H to 1 Ni"}}, "at_the_top": {"bonds_to_the_slab_Å": {"N5–Ni(s)": [2.14], "N5–Si(s)": [2.17], "Si10–Ni(s)": [2.26, 2.3], "H11–Ni(s)": [1.54]}, "own_bonds_Å": {"C1–N5": 1.48, "N5–C6": 1.48, "N5–Si10": 2.16, "Si10–H11": 1.81, "Si10–H12": 1.48, "Si10–H13": 1.48}, "bader_charge_e": -0.07, "bader_charges_e": {"C1": 0.29, "N5": -1.27, "C6": 0.28, "Si10": 2.08}, "work_function_eV": {"the_layer_alone": 5.45, "with_it": 5.04}, "wavenumbers_cm-1": "192i 83 146 165 230 240 259 286 302 317 365 430 459 500 748 818 869 902 926 1007 1083 1107 1118 1194 1385 1406 1417 1425 1436 1440 1724 2217 2230 2920 2933 2989 3002 3015 3030", "to_the_nearest_spectators_Å": ["H3–F(l) 2.26", "H7–F(l) 2.26", "H3–F(l) 3.36"], "structure_Å": "C1 0.00 0.00 1.97; H2 -0.24 -0.25 3.02; H3 0.69 0.86 1.97; H4 0.50 -0.86 1.51; N5 -1.23 0.35 1.23; C6 -1.87 1.52 1.88; H7 -1.22 2.40 1.77; H8 -2.84 1.74 1.41; H9 -2.03 1.32 2.95; Si10 -2.59 -1.28 1.60; H11 -3.81 -2.62 1.51; H12 -1.59 -2.03 2.39; H13 -3.39 -0.44 2.52; Si(s) -0.44 1.10 -0.65; Ni(s) -2.01 -0.59 -0.52; Ni(s) -3.71 -2.40 -0.01; F(l) 2.70 0.58 2.96; F(l) -0.41 4.26 2.76; F(l) 2.52 3.59 2.65"}}, "doubts": ["Some of these results are doubtful; see the notes after them."], "notes_on_the_results": {"doubts": ["In rev-vdW-DF2 2 of 7 starts of SiH3N(CH3)2* didn't stay as they were. The lowest of those became SiH2N(CH3)2* + H*, 0.08 eV above the given state, which may be short-lived.", "On PET-MAD 9 of 56 starts of SiH3N(CH3)2* broke up, so it may split where it reaches the slab, as most of those starts put it in a ready hole in the layer. Its state is only the lowest that stayed whole.", "In rev-vdW-DF2 1 of 5 starts of SiH3N(CH3)2* on the clean face didn't stay as they were. The lowest of those became SiH2N(CH3)2* + H*, 0.04 eV below the given state, which may be short-lived.", "On PET-MAD 17 of 112 starts of SiH3N(CH3)2* on the clean face broke up, so it may split as it lands. Its state is only the lowest that stayed whole."]}, "run_times": ["a search for a fragment's layers with the learned potential PET-MAD (120 atoms): 4,139 s on 16 vCPUs (AMD EPYC).", "anneals by molecular dynamics, and relaxations with a learned potential, and not DFT (84 atoms): 119 s on one shared H100.", "relaxations with a learned potential, and not DFT (84 atoms): 1 s on one shared H100.", "rev-vdW-DF2 relaxation of a slab in our DFT code, 5 runs (84 atoms): 105 to 296 s each on 16 vCPUs (AMD EPYC, Intel Xeon).", "rev-vdW-DF2 single point on a slab in our DFT code, with a search for lower electronic states, 3 runs (84 to 97 atoms): 38 to 623 s each on 16 vCPUs (AMD EPYC, Intel Xeon).", "a search for a fragment's poses with the learned potential PET-MAD (85 atoms): 817 s on 16 vCPUs (AMD EPYC).", "a search for a step's saddles with the learned potential PET-MAD, 2 runs (85 to 97 atoms): 651 to 2,709 s each on 16 vCPUs (AMD EPYC).", "a search for a fragment's poses among spectators with the learned potential PET-MAD (97 atoms): 1,078 s on 16 vCPUs (AMD EPYC).", "rev-vdW-DF2 search for a saddle and its ends in our DFT code, with the learned potential PET-MAD choosing the steps (97 atoms): 1,409 s on 16 vCPUs (Intel Xeon).", "r²SCAN+rVV10 single point on a slab in our DFT code, with a search for lower electronic states, 2 runs (84 to 97 atoms): 178 to 273 s each on 16 vCPUs (AMD EPYC, Intel Xeon).", "optB88-vdW single point on a slab in our DFT code, with a search for lower electronic states, 2 runs (84 to 97 atoms): 61 to 66 s each on 16 vCPUs (AMD EPYC).", "RPBE single point on a slab in our DFT code, with a search for lower electronic states, 2 runs (84 to 97 atoms): 46 to 98 s each on 16 vCPUs (AMD EPYC, Intel Xeon).", "rev-vdW-DF2 force constants of an adsorbate by finite differences in our DFT code, 3 runs (97 atoms): 457 to 632 s each on 16 vCPUs (AMD EPYC, Intel Xeon)."]}